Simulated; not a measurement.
{"subject": "Diffusion of one Zr adatom at a close-packed step of Mo(110)", "series": ["Adatoms at a close-packed step of Mo(110), in which the adatom changes", "Zr adatoms at a close-packed step of metals' bcc (110) faces, in which the substrate's metal changes"], "substrate": "The cell has Mo₈₀ and one adatom, in 10.89 × 11.76 Å at 90°, and is 24.7 Å high. It was cut from the bcc crystal (a = 3.143 Å in r²SCAN+rVV10), with close-packed rows along x, and its lowest 40 atoms are held. The slab is the vicinal (5 4 1) face, whose straight steps have no kinks and lie only four or five rows apart. The clean slab was relaxed in each semilocal method, also from one random shake, which found nothing lower by over 0.02 eV. No other reconstruction was tried, whatever the real face does.", "method": {"r²SCAN+rVV10": "Plane-wave PAW in the DFT code, with a cutoff of 450 eV (the middle of a smooth one), 3 × 3 k-points centred on Γ, Gaussian smearing of 0.15 eV extrapolated to zero, and a dipole correction. Spin is collinear, with a free moment. Each site and saddle is converged to 0.03 eV/Å on DFT's own forces, and each saddle's DFT curvature along its path is negative or nearly zero, unless a doubt says otherwise. Forces had an SCF tolerance of 1e-6 eV an atom, which is looser than the default. Each energy had the default, and the program's search for lower electronic states. In a magnetic slab that search keeps the order of the slab's moments.", "PBEsol": "Converged in the same way at its own lattice constant (-0.4%), with a cutoff of 420 eV. Its points began at r²SCAN+rVV10's, and it had no search of its own for other sites or paths.", "RPBE": "Converged in the same way at its own lattice constant (+1.0%), with a cutoff of 420 eV. Its points began at r²SCAN+rVV10's, and it had no search of its own for other sites or paths.", "search": "The learned potential PET-MAD-S v1.6.0 and then PET-OMat-S v1.0.0, corrected to this case's 36 r²SCAN+rVV10 points, proposed the structures. From 24 unlike places it found 4 sites and traced 3 paths between sites, and 2 exchanges with one surface atom, of which DFT followed the lowest if it came within about 0.6 eV of the hops. Every energy here is DFT's, but which sites a saddle joins, and the stability of each point in other directions, rest on that corrected potential.", "left_out": "The energies have no zero-point or thermal part, and no spin–orbit coupling. The cell is neutral, and the surface has no defects but those named."}, "known_errors": ["Against 5 measured barriers along steps, r²SCAN+rVV10's median error is 35% (0.27 eV), and against 10 measured Ehrlich–Schwoebel barriers it is 0.15 eV (120% of their mean size), with 0.68 eV the worst. PBEsol's are 39% and 136%, and RPBE's 30% and 98%. Always guessing the median measured value would err by 18% and 0.05 eV (44%), so both miss our marks. It was noticed afterwards that one measured descent probably counts from a trap at the step's brink. Counted so, r²SCAN+rVV10's median error falls to 0.10 eV (85%), which still misses. Real steps have kinks, at which descent can be easier. On flat faces, mostly of metals, r²SCAN+rVV10's barriers have a median error of 26% against 87 measurements, which misses our mark of 20%.", "Against 26 measured adsorption energies of metal atoms, nearly all on metals, r²SCAN+rVV10's median error is 26% (0.53 eV; always guessing the measured median gives 15%), and it binds too strongly in 21. That misses our mark of 10%.", "A harder search from other starts, begun on another potential, was made for 7 random cases of this sort (1 slower one had not ended, and may do worse). It changed none of 27 barriers by over 0.03 eV, and 1 more had a value in only one of the searches. Rearranged structures are only met by chance, and it met one over 0.1 eV below the usual search's lowest in none of those cases.", "In 4 random cases at steps, one more layer with a finer k-mesh and more vacuum changed barriers by a mean of 0.02 eV (4% of their mean size) and at most 0.05 eV, and adsorption energies by a mean of 0.01 eV (1% or less of their mean size) and at most 0.01 eV. It changed one case's Ehrlich–Schwoebel barriers by more, from +0.09 to -0.06 eV by a hop, and from -0.07 to -0.16 by exchange. Wider terraces weren't tried. "], "meanings": "An adsorption energy is from the clean slab and the free atom, and is negative where the atom binds. The terrace's hop runs along the step, between the first and second rows behind the edge's own. A barrier for descending counts from the lowest site at the brink, or from the terrace's if the brink has none. An Ehrlich–Schwoebel barrier is the descent's saddle less that of the terrace's hop. In an exchange the adatom takes the place of an atom of the edge, and pushes it out to the step's foot. Exchange on the terrace and along the foot isn't covered, though on some (100) faces it is the terrace's easier move.", "doubts": ["Some of these results are doubtful; see the notes after them."], "energies_eV": {"barrier for hopping on the terrace": {"r²SCAN+rVV10": 0.314, "PBEsol": 0.293, "RPBE": 0.269}, "barrier for hopping along the step's foot": {"r²SCAN+rVV10": 0.461, "PBEsol": 0.471, "RPBE": 0.453}, "barrier for descending by a hop": {"r²SCAN+rVV10": 1.468, "PBEsol": 1.411, "RPBE": 1.331}, "Ehrlich–Schwoebel barrier, by a hop": {"r²SCAN+rVV10": 1.566, "PBEsol": 1.472, "RPBE": 1.414}, "barrier for descending by exchange": {"r²SCAN+rVV10": 0.973, "PBEsol": 0.881, "RPBE": 0.873}, "Ehrlich–Schwoebel barrier, by exchange": {"r²SCAN+rVV10": 1.071, "PBEsol": 0.942, "RPBE": 0.956}, "energy at the step's foot, from the terrace": {"r²SCAN+rVV10": -0.988, "PBEsol": -1.043, "RPBE": -0.899}, "adsorption energy at the step's foot": {"r²SCAN+rVV10": -6.875, "PBEsol": -7.68, "RPBE": -6.419}}, "agreement_between_methods": ["The barrier for hopping along the step's foot spans 0.018 eV among these 3 methods, or 4% of their mean size.", "The adsorption energy at the step's foot spans 1.261 eV among these 3 methods, or 18% of their mean size.", "Of descent by a hop and descent by exchange, descent by exchange is lower in r²SCAN+rVV10, PBEsol and RPBE.", "They agree on the sign of each energy that more than one of them gives."], "rates_per_second": {"about": "At 25, 100, 250 and 400 °C, for crossing one copy of that saddle from the site that its barrier counts from, by transition-state theory with no tunnelling or recrossing. Every method takes r²SCAN+rVV10's prefactors, which treat the adatom alone, on a held slab, as a quantum harmonic oscillator. The prefactors haven't been checked against measurements, and an error of 0.1 eV in a barrier changes a rate 49-fold at 25 °C and 5.6-fold at 400 °C.", "hopping on the terrace": {"prefactor": "1.7e12, 1.7e12, 1.7e12, 1.7e12 (from vibrations of 1.7, 2.7 and 5.9 THz at the site, and 2.7 and 6.1 THz across the saddle)", "r²SCAN+rVV10": "8.3e6, 9.6e7, 1.6e9, 7.5e9", "PBEsol": "1.9e7, 1.9e8, 2.5e9, 1.1e10", "RPBE": "4.8e7, 3.9e8, 4.3e9, 1.6e10", "fastest_over_slowest": "5.8, 4.1, 2.7, 2.2"}, "hopping along the step's foot": {"prefactor": "2.4e12, 2.4e12, 2.4e12, 2.4e12 (from vibrations of 2.1, 3.5 and 5.5 THz at the site, and 3.3 and 5.2 THz across the saddle)", "r²SCAN+rVV10": "3.9e4, 1.4e6, 8.7e7, 8.4e8", "PBEsol": "2.6e4, 1.0e6, 6.9e7, 7.1e8", "RPBE": "5.3e4, 1.8e6, 1.0e8, 9.7e8", "fastest_over_slowest": "2, 1.8, 1.5, 1.4"}, "descending by a hop": {"prefactor": "3.0e12, 3.0e12, 3.0e12, 3.0e12 (from vibrations of 1.8, 2.4 and 5.6 THz at the site, and 1.7 and 4.8 THz across the saddle)", "r²SCAN+rVV10": "4.6e-13, 4.5e-8, 2.2e-2, 3.0e1", "PBEsol": "4.3e-12, 2.6e-7, 7.6e-2, 8.1e1", "RPBE": "9.6e-11, 3.2e-6, 4.5e-1, 3.2e2", "fastest_over_slowest": "2.1e2, 71, 21, 11"}, "descending by exchange": {"prefactor": "1.7e12, 1.7e12, 1.7e12, 1.7e12 (assumed to be that for hopping on the terrace, so these rates may be tenfold off or more)", "r²SCAN+rVV10": "6.0e-5, 1.2e-1, 7.1e2, 8.7e4", "PBEsol": "2.2e-3, 2.1e0, 5.5e3, 4.3e5", "RPBE": "2.9e-3, 2.7e0, 6.5e3, 4.9e5", "fastest_over_slowest": "49, 22, 9.2, 5.6"}}, "sites_and_saddles_in_r²SCAN+rVV10": {"terrace site": {"nearest_neighbours_A": "1 Mo at 2.61, 1 Mo at 2.64, 1 Mo at 2.95, 1 Mo at 3.01", "distance_beyond_the_edge's_row_A": -3.81, "height_over_the_edge's_row_A": 2.18, "most_displaced_atom_of_the_slab": "Mo, by 0.08 Å", "adatom's_Bader_charge_e": 0.78, "adatom's_Hirshfeld_moment_muB": 0.65, "change_in_the_work_function_eV": -0.64, "atoms_around_the_adatom_A": "Zr 0.00 0.00 0.00; Mo 0.93 0.82 -2.30; Mo -0.89 -1.70 -1.81; Mo -1.79 0.81 -2.20; Mo 1.82 -1.65 -1.74; Mo -0.01 -0.88 -4.16"}, "saddle on the terrace": {"energy_over_the_terrace_site_eV": 0.314, "nearest_neighbours_A": "1 Mo at 2.54, 1 Mo at 2.55", "distance_beyond_the_edge's_row_A": -3.77, "height_over_the_edge's_row_A": 2.16, "most_displaced_atom_of_the_slab": "Mo, by 0.11 Å", "adatom's_Bader_charge_e": 0.82, "adatom's_Hirshfeld_moment_muB": -0.05, "cell's_moment_muB": 0.98, "change_in_the_work_function_eV": -0.59, "adatom's_rough_share_of_the_motion_along_the_path": 0.96, "atoms_around_the_adatom_A": "Zr 0.00 0.00 0.00; Mo -0.45 0.92 -2.33; Mo 0.40 -1.74 -1.83; Mo 2.21 0.82 -2.22; Mo -2.25 -1.58 -1.75; Mo 3.13 -1.63 -1.75; Mo -3.18 0.87 -2.21"}, "site at the brink": {"energy_over_the_terrace_site_eV": 0.412, "nearest_neighbours_A": "1 Mo at 2.59, 1 Mo at 2.65, 1 Mo at 2.82", "distance_beyond_the_edge's_row_A": -1.41, "height_over_the_edge's_row_A": 2.13, "most_displaced_atom_of_the_slab": "Mo, by 0.07 Å", "adatom's_Bader_charge_e": 0.76, "adatom's_Hirshfeld_moment_muB": 0.65, "cell's_moment_muB": 2.15, "change_in_the_work_function_eV": -0.62, "atoms_around_the_adatom_A": "Zr 0.00 0.00 0.00; Mo 1.10 0.69 -2.24; Mo -0.70 -1.82 -1.79; Mo -1.66 0.71 -2.17; Mo 1.96 -1.78 -1.76; Mo 0.13 3.19 -2.67; Mo 0.13 -1.04 -4.08"}, "saddle of the descent by a hop": {"energy_over_the_terrace_site_eV": 1.88, "nearest_neighbours_A": "1 Mo at 2.50, 1 Mo at 2.52", "distance_beyond_the_edge's_row_A": 0.77, "height_over_the_edge's_row_A": 1.84, "most_displaced_atom_of_the_slab": "Mo, by 0.12 Å", "adatom's_Bader_charge_e": 0.66, "adatom's_Hirshfeld_moment_muB": 0.67, "cell's_moment_muB": 2.1, "change_in_the_work_function_eV": -0.56, "adatom's_rough_share_of_the_motion_along_the_path": 0.93, "atoms_around_the_adatom_A": "Zr 0.00 0.00 0.00; Mo 1.41 0.47 -2.01; Mo -1.51 0.43 -1.97; Mo 0.37 2.90 -2.30; Mo 0.37 -1.40 -3.63; Mo -2.34 2.91 -2.30; Mo -0.51 1.19 -4.20"}, "saddle of the descent by exchange": {"energy_over_the_terrace_site_eV": 1.385, "nearest_neighbours_A": "1 Mo at 2.38, 1 Mo at 2.71", "distance_beyond_the_edge's_row_A": -0.71, "height_over_the_edge's_row_A": 1.59, "most_displaced_atom_of_the_slab": "Mo, by 1.03 Å, with its neighbours 1 Mo at 2.37, 1 Zr at 2.38 Å", "adatom's_Bader_charge_e": 0.76, "adatom's_Hirshfeld_moment_muB": 0.0, "cell's_moment_muB": 1.05, "change_in_the_work_function_eV": -0.48, "adatom's_rough_share_of_the_motion_along_the_path": 0.25, "atoms_around_the_adatom_A": "Zr 0.00 0.00 0.00; Mo -0.31 -2.01 -1.24; Mo -1.16 1.62 -1.84; Mo 1.62 1.53 -1.80; Mo 2.46 -0.96 -1.42; Mo -2.89 -0.99 -1.42; Mo 0.59 -0.26 -3.56; Mo -2.06 -0.25 -3.60"}, "site at the step's foot": {"energy_over_the_terrace_site_eV": -0.988, "nearest_neighbours_A": "1 Mo at 2.70, 1 Mo at 2.73, 1 Mo at 2.78, 1 Mo at 3.03, 1 Mo at 3.15, 1 Mo at 3.21", "distance_beyond_the_edge's_row_A": 2.67, "height_over_the_edge's_row_A": 0.12, "most_displaced_atom_of_the_slab": "Mo, by 0.07 Å", "adatom's_Bader_charge_e": 0.91, "adatom's_Hirshfeld_moment_muB": 0.01, "cell's_moment_muB": 1.15, "change_in_the_work_function_eV": -0.35, "atoms_around_the_adatom_A": "Zr 0.00 0.00 0.00; Mo 0.95 0.83 -2.38; Mo -0.90 -1.69 -1.94; Mo -0.88 2.57 -0.58; Mo -1.81 0.80 -2.30; Mo 1.84 -1.69 -1.92; Mo 1.81 2.57 -0.61"}, "saddle along the step's foot": {"energy_over_the_terrace_site_eV": -0.527, "nearest_neighbours_A": "1 Mo at 2.62, 1 Mo at 2.67, 1 Mo at 2.75", "distance_beyond_the_edge's_row_A": 2.65, "height_over_the_edge's_row_A": 0.09, "most_displaced_atom_of_the_slab": "Mo, by 0.15 Å", "adatom's_Bader_charge_e": 0.93, "adatom's_Hirshfeld_moment_muB": 0.01, "cell's_moment_muB": 1.12, "change_in_the_work_function_eV": -0.3, "adatom's_rough_share_of_the_motion_along_the_path": 0.97, "atoms_around_the_adatom_A": "Zr 0.00 0.00 0.00; Mo -0.42 0.85 -2.44; Mo 0.47 -1.78 -1.93; Mo 0.46 2.66 -0.53; Mo 2.27 0.80 -2.26; Mo -2.22 -1.69 -1.88; Mo -2.20 2.57 -0.56; Mo -3.14 0.78 -2.26; Mo 3.19 -1.69 -1.90; Mo 3.16 2.57 -0.56"}}, "clean_surface": {"work_function_eV": {"r²SCAN+rVV10": 4.47, "PBEsol": 4.47, "RPBE": 4.2}, "largest_Hirshfeld_moment_of_an_atom_muB": {"r²SCAN+rVV10": 0.27, "PBEsol": 0.0, "RPBE": 0.0}}, "free_atom": {"moment_muB": {"r²SCAN+rVV10": 4.0, "PBEsol": 4.0, "RPBE": 2.0}, "note": "Each is that method's lowest state, while the real atom has 2 unpaired electrons (by ASE's table)."}, "notes_on_the_results": {"doubts": ["The clean slab is magnetic in r²SCAN+rVV10 (up to 0.27 μB on an atom), but not in PBEsol and RPBE. That magnetism may be an error of the functional, which its values then carry."]}, "run_times": ["r²SCAN+rVV10 relaxation of a bulk metal in the DFT code (1 atoms): 9 s on 8 vCPUs (AMD EPYC).", "r²SCAN+rVV10 relaxation of a clean slab (80 atoms): 1,062 s on 16 vCPUs (AMD EPYC).", "search for sites and paths on the learned potential PET-MAD-S v1.6.0 (81 atoms): 225 s on 8 vCPUs (Intel Xeon).", "r²SCAN+rVV10 single points that steer the search in the DFT code, 7 runs (81 atoms): 783 to 3,040 s each on 16 vCPUs (AMD EPYC, Intel Xeon).", "search for sites and paths on the learned potential PET-OMat-S v1.0.0, corrected to the DFT points so far, 3 runs (81 atoms): 122 to 457 s each on 8 vCPUs (AMD EPYC).", "r²SCAN+rVV10 points that settle a minimum, and its search for lower states, in the DFT code, 3 runs (81 atoms): 1,000 to 1,315 s each on 16 vCPUs (AMD EPYC).", "r²SCAN+rVV10 points that settle a saddle, and its search for lower states, in the DFT code, 4 runs (81 atoms): 1,519 to 4,754 s each on 16 vCPUs (AMD EPYC, Intel Xeon).", "r²SCAN+rVV10 single point of a clean slab, with the search for lower states, in the DFT code (80 atoms): 1,233 s on 16 vCPUs (AMD EPYC).", "r²SCAN+rVV10 states of a free atom in the DFT code (1 atoms): 291 s on 8 vCPUs (AMD EPYC).", "r²SCAN+rVV10 single points for the adatom's vibrations in the DFT code, 6 runs (81 atoms): 827 to 2,684 s each on 16 vCPUs (AMD EPYC, Intel Xeon).", "PBEsol relaxation of a bulk metal in the DFT code (1 atoms): 7 s on 8 vCPUs (AMD EPYC).", "PBEsol relaxation of a clean slab, 2 runs (80 atoms): 63 to 334 s each on 16 vCPUs (AMD EPYC).", "PBEsol single point of a clean slab, with the search for lower states, in the DFT code (80 atoms): 290 s on 16 vCPUs (AMD EPYC).", "PBEsol states of a free atom in the DFT code (1 atoms): 100 s on 8 vCPUs (AMD EPYC).", "PBEsol points that settle a minimum, and its search for lower states, in the DFT code, 3 runs (81 atoms): 490 to 1,217 s each on 16 vCPUs (AMD EPYC, Intel Xeon).", "PBEsol points that settle a saddle, and its search for lower states, in the DFT code, 4 runs (81 atoms): 602 to 739 s each on 16 vCPUs (AMD EPYC, Intel Xeon).", "RPBE relaxation of a bulk metal in the DFT code (1 atoms): 7 s on 8 vCPUs (AMD EPYC).", "RPBE relaxation of a clean slab, 2 runs (80 atoms): 54 to 359 s each on 16 vCPUs (AMD EPYC).", "RPBE single point of a clean slab, with the search for lower states, in the DFT code (80 atoms): 329 s on 16 vCPUs (AMD EPYC).", "RPBE states of a free atom in the DFT code (1 atoms): 22 s on 8 vCPUs (AMD EPYC).", "RPBE points that settle a minimum, and its search for lower states, in the DFT code, 3 runs (81 atoms): 399 to 856 s each on 16 vCPUs (AMD EPYC, Intel Xeon).", "RPBE points that settle a saddle, and its search for lower states, in the DFT code, 4 runs (81 atoms): 666 to 813 s each on 16 vCPUs (AMD EPYC, Intel Xeon)."]}